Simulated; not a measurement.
{"formula": "WRu3", "space_group": "P6_3/mmc", "property": "Bader charges", "method": {"name": "r²SCAN, with Bader's analysis of the density", "program": "our DFT code", "known_error": "In our tests on over 100 crystals, our DFT code's and VASP's mean charges of an element differed by 0.01 e in the median, and by about 0.3 e at most, in perchlorates, where our DFT code's match a calculation with all the electrons."}, "notes": ["A Bader charge is not an oxidation state: in a salt it's usually smaller, and in an alloy it also counts how the atoms share the space.", "Our own script averages the atoms' charges, and gives any maximum of the density on a bond between two like atoms of a non-metal or metalloid to those atoms.", "Electrons between the atoms, as in an electride, count as an atom's unless the density has a maximum there.", "The values leave out spin–orbit coupling."], "structure": {"cell": {"a": 5.468, "c": 4.338}, "sites": [["W", "2c", "1/3", "2/3", 0.25], ["Ru", "6h", 0.8333, 0.6666, 0.25]], "relaxed_in": "r²SCAN", "starting_structure": "a calculated one from the Materials Project"}, "values": {"mean_charges_e": {"W": 0.89, "Ru": -0.3}, "mean_basin_volumes_Å3": {"W": 13.2, "Ru": 14.3}}, "ground_state": {"method": "r²SCAN", "program": "our DFT code", "energy_above_hull_meV_per_atom": 0, "magnetic_order": "none"}, "run_times": {"this_property": ["Our DFT code, r²SCAN single point with Bader charges (8 atoms, 972 k-points): 16 s on 4 vCPUs (AMD EPYC)."]}}